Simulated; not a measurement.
{"what": "The passage of one O atom through monolayer h-BN with no defect.", "series": ["Non-metal atoms through monolayer h-BN with no defect (the atom changes)", "O atoms through openings in monolayer h-BN (the opening changes)", "O atoms through sheets with no defect (the sheet changes)"], "method": "Plane-wave PAW DFT in VASP 6.6.1, with Gaussian smearing of 0.01 eV, and a correction of the energy for the cell's dipole. Structures, and every value that names no other method, are from r²SCAN+rVV10 on Γ alone, at its own lattice constant. Structures, paths and vibrations are on quicker settings (450 eV, coarser grids and softer datasets), and the values under energies are single points at 500 eV. At each minimum and top the next lower total moment was tried too. So was the next higher, if the free guest and the empty sheet have that much, if moments were opposed, or if the gap for turning a spin was under 1.2 eV. Where a low-lying state had two or more unpaired electrons on separate atoms, one start with those opposed was tried as well. The values of HSE06+D3(BJ), rev-vdW-DF2, RPBE+D3(0) are single points at those structures, from r²SCAN+rVV10's lowest spin state and any of another total within 0.4 eV, and not their own minima or saddles. D3 is added by the library dftd3, with no three-body term. The periodic cell is neutral, with one guest, and the sheet free-standing, with no substrate or field. Spin is collinear, with no spin–orbit coupling. Energies are static, with no zero-point or thermal terms, except where they say so.", "search": "The learned potential PET-MAD-S 1.6 proposed the structures: it dropped the atom on up to ten spots of each face (or of one, where they're alike) and put it at 16 random places in the sheet, all within 2.3 Å of the cell's middle, and relaxed 5 ways through, of which 1 had its minima relaxed in DFT. The minima and tops given here were then relaxed in r²SCAN+rVV10, with every atom free and the cell fixed, by our own optimiser. A hop's images were roughly relaxed across it, each with a spring to its proposed place, and its saddle was then converged with no spring. A saddle's order was tested only in the guest's own vibrations. The atom was also dropped on any of the usual sites that those lacked in r²SCAN+rVV10 itself, and straight over the potential's best landing if that lay within the sheet and no other drop had reached it. The path is the lowest over all those hops, which may be joined through copies by symmetry. Hops that looked far lower than the highest weren't climbed. No path was tried on which the atom stays behind in place of one of the sheet's, or carries one away, so a lower route may exist.", "lab_check": "This kind missed its only measured barrier: r²SCAN+rVV10 gives 4.2 eV for H through flat graphene, four times the 1.0 eV that one lab infers for it (Sun et al., arXiv:1912.09220), perhaps of another process. H's binding to graphene is within 3% of a value inferred from its lifetime on graphite, and Si's bond in graphene's vacancy within 4% of its imaged length. Six of seven observed sites or moments are right. The exception is H on h-BN, which is seen on B in a thin film, and here rests unbonded. Nothing is checked for the chalcogenides, or for a barrier at a defect.", "known_errors": "The search can miss a lower path or minimum. Two random cases that were searched again, harder and from another seed, gave the same within 1 meV, which is too few to say how often. The cell's size is still untested for atoms. The other functionals are at the main one's lattice constant, so part of their spread is strain. In graphene and h-BN, RPBE gains about 0.8 eV for each Å by which the sheet's bonds lengthen in all, which can be most of a low barrier, and rev-vdW-DF2 a third of that. ", "definitions": "A minimum counts if the guest has pulled none of the sheet's atoms from its place, or else only where no other was found. A landing is the lowest such one that an atom dropped from that side relaxed into, which can lie within the sheet, or any lower one on the paths at over 0.5 Å from the middle on that side, if the way from there has the same top. A barrier is the path's top over that landing, so it leaves out the energy to get away again afterwards. The binding energy is the free atom's and the empty sheet's, less that of the deepest minimum that counts, which needn't lie on the path. A height is over the sheet's middle plane, as that lies about the atom. ", "empty_sheet": {"cell": "B36N36", "lattice_constant_A": 2.498, "faces_are_alike": true, "widest_straight_channel_radius_to_the_nuclei_A": 1.44, "buckling_A": 0.01, "cell_moment_muB": 0, "gap_between_the_cells_levels_at_Γ_eV": {"r²SCAN+rVV10": 5.18, "HSE06+D3(BJ)": 5.65}}, "free_atom_moment_muB": {"r²SCAN+rVV10": 2.0, "HSE06+D3(BJ)": 2.0, "rev-vdW-DF2": 2.0, "RPBE+D3(0)": 2.0}, "outcome": "In r²SCAN+rVV10 the top lies 2.2 eV over the free atom, so a landed atom leaves the sheet more easily than it passes, unless leaving has as high a barrier, which wasn't calculated.", "energies": {"barrier_from_above_eV": {"r²SCAN+rVV10": 3.71, "HSE06+D3(BJ)": 3.72, "rev-vdW-DF2": 3.57, "RPBE+D3(0)": 3.59}, "binding_energy_eV": {"r²SCAN+rVV10": 1.55, "HSE06+D3(BJ)": 1.4, "rev-vdW-DF2": 1.94, "RPBE+D3(0)": 1.6}, "top_over_the_free_atom_eV": {"r²SCAN+rVV10": 2.16, "HSE06+D3(BJ)": 2.33, "rev-vdW-DF2": 1.63, "RPBE+D3(0)": 1.99}, "deepest_minimum_over_half_a_molecule_of_O₂_eV": {"r²SCAN+rVV10": 1.26, "HSE06+D3(BJ)": 1.28, "rev-vdW-DF2": 1.13, "RPBE+D3(0)": 1.28}, "top_over_half_a_molecule_of_O₂_eV": {"r²SCAN+rVV10": 4.97, "HSE06+D3(BJ)": 5.01, "rev-vdW-DF2": 4.69, "RPBE+D3(0)": 4.87}}, "agreement": {"barrier_from_above": "The 4 functionals span 0.15 eV (4% of r²SCAN+rVV10's value), and agree on the sign.", "binding_energy": "The 4 functionals span 0.54 eV (35% of r²SCAN+rVV10's value), and agree on the sign.", "top_over_the_free_atom": "The 4 functionals span 0.70 eV (32% of r²SCAN+rVV10's value), and agree on the sign."}, "the_guest's_vibrations_per_cm": {"about": "Harmonic, and negative where imaginary. The sheet is held still, so the top's lowest, which is taken as the one along the path, can be real. Those under about 100, or 200 for H, are within the noise.", "at_the_landing_from_above": [353, 517, 685], "at_the_top": [-391, 308, 1352]}, "what_zero_point_energy_would_add_to_the_barrier_eV": 0.01, "rates": {"about": "Passages a second of an atom at the upper landing, by harmonic transition-state theory with no tunnelling: the prefactor times exp(−barrier/kT). The prefactor has only the guest's own vibrations and zero-point energy, with the sheet held still and soft or imaginary modes taken as at least 50 cm⁻¹, so it's rough, by a factor of ten or more. It leaves out getting away on the far side, and the atom's leaving, pairing or etching the sheet by easier ways.", "at_25_C": {"log10_of_the_prefactor_per_s": 12.7, "log10_of_the_rate_per_s": {"r²SCAN+rVV10": -50.1, "HSE06+D3(BJ)": -50.2, "rev-vdW-DF2": -47.7, "RPBE+D3(0)": -48.0}, "spread_in_decades": 2.5}, "at_400_C": {"log10_of_the_prefactor_per_s": 12.9, "log10_of_the_rate_per_s": {"r²SCAN+rVV10": -14.9, "HSE06+D3(BJ)": -15.0, "rev-vdW-DF2": -13.9, "RPBE+D3(0)": -14.0}, "spread_in_decades": 1.1}}, "landing_from_above": {"height_A": 1.43, "nearest_neighbours_A": {"B": [1.47], "N": [1.51]}, "moment_in_the_guest's_paw_sphere_muB": 0.0, "guest_bader_charge_e": -0.84, "largest_move_of_a_sheet_atom_A": 0.57, "cell_moment_muB": 0, "gap_between_the_cells_levels_at_Γ_eV": {"r²SCAN+rVV10": 3.98, "HSE06+D3(BJ)": 4.94}}, "top_of_the_path": {"height_A": 0.12, "nearest_neighbours_A": {"B": [1.29], "N": [1.38]}, "moment_in_the_guest's_paw_sphere_muB": 0.0, "guest_bader_charge_e": -1.17, "largest_move_of_a_sheet_atom_A": 1.38, "sheet_bonds_opened": ["B–N from 1.44 to 2.63 Å"], "cell_moment_muB": 0, "gap_between_the_cells_levels_at_Γ_eV": {"r²SCAN+rVV10": 4.58, "HSE06+D3(BJ)": 5.38}, "energy_of_deforming_the_sheet_alone_eV": 6.51}, "path": {"about": "From above to below, in r²SCAN+rVV10 on the quicker settings. Energies count from the landing from above, and the images' include the smearing's entropy. Images are only roughly relaxed, on springs, and can lie a few per cent over a saddle. Of two humps in a hop that mirror each other only one was climbed.", "steps": [{"minimum_eV": 0.0, "height_A": 1.43, "nearest_neighbours_A": {"B": [1.47], "N": [1.51]}}, {"hop": "climbed", "top_eV": 3.66, "images_height_A": [1.43, 1.4, 1.17, 0.79, 0.12, -0.29, -0.83, -1.17, -1.34, -1.43], "images_eV": [0.0, 0.18, 0.7, 1.99, 3.66, 2.82, 1.54, 0.67, 0.14, 0.0], "images_cell_moment_muB": [0.0, 0.0, 0.0, 0.0, 0.0, 0.0, 0.0, 0.0, 0.0, 0.0]}, {"minimum_eV": 0.0, "height_A": -1.43, "nearest_neighbours_A": {"B": [1.47], "N": [1.51]}}]}, "structures": {"about": "Cartesian positions in Å, from r²SCAN+rVV10, of the guest and then of 24 of the sheet's atoms about its way.", "cell": [[14.99, 0.0, 0.0], [-7.495, 12.982, 0.0], [0.0, 0.0, 14.0]], "empty": ["B 0.00 1.44 0.00", "N 1.25 0.72 0.00", "B -1.25 3.61 0.00", "N 0.00 2.88 0.00", "B 2.50 -2.88 0.00", "B 1.25 -0.72 0.00", "N 2.50 -1.44 0.00", "B 2.50 1.44 0.00", "N 3.75 0.72 0.00", "B 1.25 3.61 0.00", "N 2.50 2.88 0.00", "B 3.75 -0.72 0.00", "N -3.75 0.72 0.00", "B -2.50 -2.88 0.00", "N -1.25 -3.61 0.00", "B -3.75 -0.72 0.00", "N -2.50 -1.44 0.00", "B -2.50 1.44 0.00", "N -1.25 0.72 0.00", "N -2.50 2.88 0.00", "B 0.00 -2.88 0.00", "N 1.25 -3.61 0.00", "B -1.25 -0.72 0.00", "N 0.00 -1.44 0.00"], "landing_from_above": ["O -0.73 1.02 1.72", "B 0.06 1.47 0.56", "N 1.28 0.72 0.24", "B -1.23 3.61 0.18", "N 0.01 2.91 0.24", "B 2.50 -2.88 0.01", "B 1.26 -0.71 0.17", "N 2.50 -1.44 0.05", "B 2.50 1.44 0.08", "N 3.75 0.72 -0.02", "B 1.25 3.61 0.09", "N 2.50 2.89 0.06", "B 3.75 -0.72 -0.02", "N -3.76 0.72 0.02", "B -2.50 -2.90 -0.03", "N -1.25 -3.61 -0.01", "B -3.75 -0.72 -0.01", "N -2.50 -1.46 0.02", "B -2.56 1.47 0.19", "N -1.31 0.69 0.36", "N -2.50 2.89 0.18", "B 0.00 -2.89 0.06", "N 1.25 -3.61 0.02", "B -1.26 -0.78 0.19", "N 0.00 -1.45 0.18"], "top_of_the_path": ["O -0.75 1.15 0.41", "B 0.28 1.60 -0.21", "N 1.37 0.73 -0.40", "B -1.22 3.56 -0.03", "N 0.06 2.98 -0.49", "B 2.49 -2.86 0.05", "B 1.23 -0.67 0.01", "N 2.48 -1.42 -0.06", "B 2.59 1.46 -0.53", "N 3.81 0.72 -0.42", "B 1.30 3.68 -0.58", "N 2.55 2.91 -0.64", "B 3.75 -0.71 -0.23", "N -3.86 0.69 0.60", "B -2.54 -2.93 0.31", "N -1.26 -3.60 0.25", "B -3.82 -0.77 0.52", "N -2.58 -1.53 0.61", "B -2.65 1.40 0.82", "N -1.56 0.52 1.33", "N -2.46 2.83 0.42", "B -0.01 -2.84 0.27", "N 1.24 -3.57 0.15", "B -1.36 -0.83 0.81", "N -0.03 -1.37 0.40"]}, "run_times": ["r²SCAN+rVV10 relaxations of the perfect sheet's unit in VASP, at eight lattice constants (2 atoms): 412 s on 8 vCPUs (AMD EPYC).", "r²SCAN+rVV10 relaxation in VASP, with any trials of other spin states, 6 runs (72 to 73 atoms): 275 to 12,839 s each on 16 vCPUs (AMD EPYC).", "a search for resting places and paths, by the learned potential PET-MAD-S 1.6 (73 atoms): 425 s on 8 vCPUs (AMD EPYC).", "r²SCAN+rVV10 relaxation of one image across its path, in VASP, 8 runs (73 atoms): 495 to 2,417 s each on 16 vCPUs (AMD EPYC, Intel Xeon).", "r²SCAN+rVV10 search for a saddle in VASP, with the guest's vibrations and any trials of other spin states there (73 atoms): 2,010 s on 16 vCPUs (Intel Xeon).", "single points in VASP, with any trials of other spin states, by r²SCAN+rVV10, rev-vdW-DF2, RPBE+D3(0), 3 runs (72 to 73 atoms): 446 to 1,609 s each on 16 vCPUs (AMD EPYC).", "single points in VASP, with any trials of other spin states, by r²SCAN+rVV10, HSE06+D3(BJ), 3 runs (72 to 73 atoms): 531 to 751 s each on 32 vCPUs (Intel Xeon).", "single points in VASP, with any trials of other spin states, by r²SCAN+rVV10 (72 atoms): 184 s on 16 vCPUs (Intel Xeon).", "the guest's vibrations by finite differences, in r²SCAN+rVV10, in VASP (73 atoms): 478 s on 16 vCPUs (AMD EPYC).", "single points in VASP, with any trials of other spin states, by r²SCAN+rVV10, rev-vdW-DF2, RPBE+D3(0), 2 runs (1 to 2 atoms): 364 to 375 s each on 8 vCPUs (AMD EPYC, Intel Xeon).", "single points in VASP, with any trials of other spin states, by r²SCAN+rVV10, HSE06+D3(BJ), 2 runs (1 to 2 atoms): 312 to 446 s each on 8 vCPUs (AMD EPYC).", "single points in VASP, with any trials of other spin states, by r²SCAN+rVV10 (1 atoms): 135 s on 8 vCPUs (AMD EPYC).", "r²SCAN+rVV10 relaxation in VASP, with any trials of other spin states (2 atoms): 500 s on 8 vCPUs (AMD EPYC)."]}